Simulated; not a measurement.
{"formula": "Rb2NaZn2H5C4O14", "space_group": "P2_1/c", "property": "spin–orbit splittings at the band edges", "method": {"name": "r²SCAN with spin–orbit coupling", "program": "dft", "known_error": "In our tests on 11 semiconductors with no atom heavier than tellurium, r²SCAN's split-off energies were typically 5% under the measured ones (in Carrier and Wei, arXiv:cond-mat/0403409), while its gaps are usually too narrow, and its spin splittings have had only one test against measurement (Sakano et al., arXiv:1205.3005)."}, "notes": ["The bands, and so the gap, were made self-consistent with spin–orbit coupling, with no atom moved.", "The crystal has an inversion, which with time reversal keeps every level twofold, so no band's spins are split.", "The remaining notes are on the crystal's structure and ground state.", "The gap in r²SCAN+rVV10 is typically 20 to 30% too narrow, by our tests."], "structure": {"cell": {"a": 5.177, "b": 11.101, "c": 11.611, "beta": 114.47}, "sites": [["Rb", "4e", 0.044, 0.1646, 0.574], ["Na", "2a", 0, 0, 0], ["Zn", "4e", 0.3309, 0.6052, 0.2957], ["H", "2d", 0.5, 0, 0.5], ["H", "4e", 0.0588, 0.6953, 0.6832], ["H", "4e", 0.3792, 0.6664, 0.7262], ["C", "4e", 0.2879, 0.0739, 0.3182], ["C", "4e", 0.4298, 0.1235, 0.9345], ["O", "4e", 0.0583, 0.0648, 0.3336], ["O", "4e", 0.2093, 0.1622, 0.9444], ["O", "4e", 0.2498, 0.7121, 0.7535], ["O", "4e", 0.2924, 0.1138, 0.2157], ["O", "4e", 0.3302, 0.6177, 0.4667], ["O", "4e", 0.4222, 0.0874, 0.8273], ["O", "4e", 0.4729, 0.5418, 0.0905]], "relaxed_in": "r²SCAN+rVV10", "starting_structure": "a measured one from the Crystallography Open Database"}, "values": {"r²SCAN_gap_without_the_coupling_eV": 5.01, "r²SCAN_gap_with_the_coupling_eV": 5.01, "valence_top_at": "Γ", "conduction_bottom_at": "Γ", "valence_spin_splitting_meV": 0, "valence_spin_splitting_coefficient_α_eV_Å": 0, "conduction_spin_splitting_meV": 0, "conduction_spin_splitting_coefficient_α_eV_Å": 0}, "ground_state": {"method": "r²SCAN+rVV10", "program": "dft", "energy_above_hull_meV_per_atom": 0, "magnetic_order": "none"}, "notes_on_the_results": {"notes": ["Without the coupling, neither edge is a threefold level that lies clear of the other bands, so no split-off energy is given."]}, "run_times": {"this_property": ["r²SCAN single point, 2 runs (56 atoms): 10 s (20 k-points) and 20 s (72 k-points) on 16 vCPUs (AMD EPYC).", "r²SCAN single point with band energies, 2 runs (56 atoms, 20 k-points): 6 s (bands at 5 k-points) and 31 s (bands at 68 k-points) on 16 vCPUs (AMD EPYC).", "r²SCAN+SOC single point with band energies (56 atoms, 20 k-points, with a search for the band edges over many further k-points): 43 s on 16 vCPUs (AMD EPYC).", "Together these used 29 vCPU-minutes."]}}